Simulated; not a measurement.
{"formula": "C8H4F6N4Zn", "space_group": "P6_4", "property": "orbital make-up of the electronic states", "method": {"name": "r²SCAN+rVV10, with Löwdin's projections of the states", "program": "our DFT code", "known_error": "In our tests on 61 crystals, our DFT code and VASP agreed within 0.05 eV on a centre and 1 point on a share nine times in ten, but another choice of orbitals often changes a share by 10 to 60% of itself, and typically moves a centre by 0.1 eV, or by 0.3 for an early metal's d and 0.7 for a metal's p."}, "notes": ["Our DFT code projects the states on free atoms' orbitals, made orthogonal by Löwdin's method, and our own script averages over energy, so counts and shares are approximate.", "A shell's centre is the mean energy of the middle 80% of its filled states, over all its element's atoms, and its marks are the means around their 10% and 90% points. Its count includes its share of the bonds, so a formally empty shell has one too.", "What a shell has below the lowest energy that is counted, as in the 2s bands of N, O and F, is left out, so its count can be short.", "In our tests against measurement (in arXiv:1505.05245 and arXiv:2007.11150), r²SCAN put the d states of Zn and Cd 1.6 to 3.2 eV too high.", "Energies are from the valence-band top, and states are counted down to −12 eV, or −17 for Zn 3d. A shell may have gaps between its marks, so its centre is a mean and needn't be a level. Weight in a distant band can pull a mark far out, and the centre too.", "The shares of the highest filled and the lowest empty state are means over any states that are degenerate with them. Those within 0.3 eV can differ, since a flatter band nearby can outweigh that state.", "The rest of the states lies in shells that aren't named, such as most elements' outer s, or in no orbital, as between the atoms. Most metals' empty p shells aren't projected on, so their neighbours' counts and shares take in part of that weight.", "The remaining notes are on the crystal's structure and ground state.", "The gap in r²SCAN+rVV10 is typically 20 to 30% too narrow, by our tests."], "caution": "The crystal's structure or ground state is in some doubt; see the notes after the results.", "values": {"filled_shells": {"Zn 3d": {"electrons_per_atom": 9.9, "centre_eV": -4.8, "lower_mark_eV": -5.8, "upper_mark_eV": -2.6}, "C 2p": {"electrons_per_atom": 2.3, "centre_eV": -5.2, "lower_mark_eV": -9.8, "upper_mark_eV": -0.1}, "N 2p": {"electrons_per_atom": 3.7, "centre_eV": -4.25, "lower_mark_eV": -9.1, "upper_mark_eV": -1.2}, "H 1s": {"electrons_per_atom": 0.7, "centre_eV": -6.16, "lower_mark_eV": -9.9, "upper_mark_eV": -3.9}, "F 2p": {"electrons_per_atom": 5.1, "centre_eV": -5.79, "lower_mark_eV": -9.4, "upper_mark_eV": -4.0}}, "shares_within_0.3_eV_of_the_valence_band_top_percent": {"C 2p": 92, "N 2p": 4, "F 2p": 3, "the rest": 1}, "shares_within_0.3_eV_of_the_conduction_band_bottom_percent": {"C 2p": 47, "N 2p": 39, "F 2p": 5, "the rest": 8}, "shares_of_the_highest_filled_state_percent": {"C 2p": 92, "N 2p": 5, "F 2p": 2, "the rest": 1}, "shares_of_the_lowest_empty_state_percent": {"C 2p": 48, "N 2p": 38, "F 2p": 5, "the rest": 9}}, "structure": {"cell": {"a": 8.375, "c": 13.057}, "sites": [["Zn", "3b", 0.5, 0.5, 0.0009], ["C", "6c", 0.0375, 0.2491, 0.8147], ["C", "6c", 0.1115, 0.8583, 0.5633], ["C", "6c", 0.2413, 0.7226, 0.4908], ["C", "6c", 0.2903, 0.579, 0.465], ["N", "6c", 0.125, 0.4187, 0.7683], ["N", "6c", 0.1314, 0.7063, 0.5691], ["H", "6c", 0.0262, 0.8796, 0.6169], ["H", "6c", 0.0933, 0.8611, 0.7882], ["F", "6c", 0.17, 0.4513, 0.399], ["F", "6c", 0.1958, 0.5427, 0.0872], ["F", "6c", 0.1945, 0.7065, 0.2158]], "relaxed_in": "r²SCAN+rVV10", "starting_structure": "a measured one from the Crystallography Open Database"}, "ground_state": {"method": "r²SCAN+rVV10", "program": "our DFT code", "energy_above_hull_meV_per_atom": 264, "magnetic_order": "none"}, "notes_on_the_results": {"notes": ["The remaining notes are on the crystal's structure and ground state.", "Its volume ends 8% smaller than in the measured structure from which it began."]}, "run_times": {"this_property": ["Our DFT code, r²SCAN+rVV10 single point with density of states (69 atoms, 48 k-points, 320-point k-mesh for the density of states): 2.6 min on 16 vCPUs (AMD EPYC)."]}}